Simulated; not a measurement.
{"molecule": "RuCp(SiH3)(CO)2", "what": "The cross section and rate for the ionisation of dicarbonyl(cyclopentadienyl)(silyl)ruthenium by electrons, with its polarisability, in the gas", "formula": "C7H8O2RuSi", "ligands": {"Cp": "cyclopentadienyl", "SiH3": "silyl", "CO": "carbonyl"}, "about": "Each species is calculated as one molecule in vacuum, in its lowest form found. Molecules are chosen to fill series, and some have never been made.", "series": ["The ions of RuCp(CO)2X, in the gas"], "method": {"structure": "The lowest form found of the neutral, a singlet, from starts that the learned potential OrbMol-v2 proposed. It was relaxed in ωB97X-D3(BJ), in PySCF.", "cross_section": "The binary-encounter-Bethe (BEB) model of Kim and Rudd (Phys. Rev. A 50, 3954), a formula with no fitted constant, on the binding and kinetic energies of Hartree–Fock orbitals from PySCF 2.15.1. Those are in def2-TZVP. The level with the largest share (83%) of the orbital that ωB97X-D3(BJ)'s ion lacks is moved to ωB97M-V's vertical ionisation energy, as is any that lies above that, and the others keep Hartree–Fock's energies, which are often too deep. The rates depend strongly on those levels, so they're rougher than the peak. It's the total over all the ions that a collision gives, but leaves out excitation followed by autoionisation. Orbitals of like energies are listed together. Atoms beyond Ne have that basis uncontracted, and SBKJC core potentials, after Huo and Kim (Chem. Phys. Lett. 319, 576). Ionisation from those cores is left out.", "on_G₀W₀'s_levels": "The same sum, on ωB97X-D3(BJ)'s orbitals in that basis, with their binding energies from PySCF's G₀W₀ (density-fitted, by analytic continuation), and with no level moved. Each estimates a band of the photoelectron spectrum, without spin–orbit coupling, though beyond about 20 eV a real band often breaks up into satellites. Levels that DFT puts deeper than 40 eV only keep DFT's energies, and are marked so. A level's make-up is Löwdin's, in the free atoms' orbitals.", "dipole_and_polarisability": "ωB97M-V without its VV10 term, in PySCF, with all electrons in x2c-TZVPPall and diffuse functions. The polarisability is the electronic part alone, from the dipole in small static fields."}, "checks_against_measurements": ["On 1 measured peak cross section of a transition metal's compound, BEB on Hartree–Fock's levels is off by 0.30 Å² (2.0%), but that is too few to judge. BEB on G₀W₀'s levels is off by 9.7%.", "The rates, and the cross sections away from the peak, aren't checked.", "On 23 measured first photoelectron bands of transition metals' compounds (mostly closed shells), G₀W₀ is off by a mean of 0.25 eV (2.6%) and at most 0.7 eV, which passes the limit of 5% that was set beforehand. Their deeper levels aren't checked.", "On 16 measured polarisabilities (of hydrides, halides, three metallocenes and OsO4), ωB97M-V is off by a mean of 0.31 Å³ (3.6%), which passes the limit of 6% that was set beforehand, as do its trends. It had no case like this one, so this counts as unchecked."], "vertical_ionisation_energy_eV": {"ωB97M-V": 8.38, "PBE0-D3(BJ)": 8.33, "r²SCAN-D4": 8.27, "B2GP-PLYP-D3(BJ)": 8.5}, "Hartree–Fock_orbitals_[binding_eV,kinetic_eV,electrons]": [[8.8, 33.5, 2, "moved to the ionisation energy"], [9.9, 38.2, 2], [10.9, 43.1, 2], [11.3, 48.7, 4], [11.7, 52.3, 2], [12.7, 21.6, 2], [12.8, 24.5, 2], [15.0, 31.2, 2], [15.3, 36.6, 4], [15.8, 35.9, 2], [16.2, 34.2, 2], [16.9, 54.0, 2], [17.4, 50.2, 6], [17.9, 52.1, 2], [18.1, 44.1, 2], [19.1, 20.2, 2], [20.3, 26.6, 2], [21.1, 36.0, 4], [21.9, 66.4, 4], [27.2, 41.4, 4], [32.8, 38.6, 2], [40.7, 77.2, 4], [60.8, 59.5, 6], [88.2, 37.2, 2], [307.6, 436.0, 14], [561.8, 794.4, 4]], "BEB_cross_section_Å²": {"10 eV": 0.328, "12 eV": 1.19, "15 eV": 3.35, "20 eV": 7.82, "30 eV": 15.4, "50 eV": 22.0, "70 eV": 23.7, "100 eV": 23.4, "200 eV": 19.0, "500 eV": 11.4, "1000 eV": 6.98}, "its_peak": {"eV": 80, "Å²": 23.8}, "BEB_rate_coefficient_for_Maxwellian_electrons_m³_per_s": {"kT = 2 eV": {"value": 6.7e-16, "with_the_methods'_highest_and_lowest_ionisation_energies": [6.4e-16, 6.9e-16]}, "kT = 3 eV": {"value": 4.8e-15, "with_the_methods'_highest_and_lowest_ionisation_energies": [4.7e-15, 5e-15]}, "kT = 5 eV": {"value": 3e-14, "with_the_methods'_highest_and_lowest_ionisation_energies": [3e-14, 3e-14]}, "kT = 10 eV": {"value": 1.6e-13, "with_the_methods'_highest_and_lowest_ionisation_energies": [1.6e-13, 1.6e-13]}}, "on_G₀W₀'s_levels": {"G₀W₀_levels_[binding_eV,kinetic_eV,electrons,make-up]": [[8.4, 41.0, 2, "45% C 2p, 23% Ru 4d"], [9.0, 49.3, 2, "50% Ru 4d, 28% C 2p"], [9.5, 49.7, 2, "60% Ru 4d"], [9.7, 51.1, 2, "58% Ru 4d"], [10.2, 42.7, 2, "59% C 2p, 30% Ru 4d"], [10.9, 36.8, 2, "29% Ru 4d, 29% C 2p"], [11.8, 28.3, 2, "29% H 1s, 25% Si 3p"], [11.9, 19.8, 2, "48% H 1s, 36% Si 3p"], [13.8, 36.5, 6, "76% C 2p"], [14.4, 38.1, 2, "65% C 2p, 23% H 1s"], [14.7, 34.7, 2, "67% C 2p, 25% H 1s"], [15.3, 53.7, 4, "64% O 2p, 29% C 2p"], [15.4, 49.0, 4, "50% O 2p, 32% C 2p"], [15.7, 52.3, 4, "35% O 2p, 28% C 2p"], [17.2, 18.9, 2, "40% Si 3s, 33% H 1s"], [18.3, 27.0, 2, "53% C 2p, 28% H 1s"], [18.5, 65.2, 2, "40% O 2p, 24% C 2s"], [18.8, 39.2, 4, "43% C 2p, 24% C 2s"], [18.8, 55.5, 2, "27% C 2s, 27% O 2p"], [23.3, 42.3, 4, "55% C 2s, 29% C 2p"], [27.7, 39.2, 2, "61% C 2s, 25% C 2p"], [34.2, 78.3, 4, "57% O 2s"], [53.8, 59.9, 6, "97% Ru 4p", "DFT's"], [77.2, 37.4, 2, "93% Ru 4s", "DFT's"], [281.4, 435.4, 14, "99% C 1s", "DFT's"], [524.9, 793.7, 4, "100% O 1s", "DFT's"]], "BEB_cross_section_Å²": {"10 eV": 0.486, "12 eV": 1.87, "15 eV": 4.74, "20 eV": 10.6, "30 eV": 19.3, "50 eV": 26.4, "70 eV": 27.9, "100 eV": 27.3, "200 eV": 21.9, "500 eV": 13.0, "1000 eV": 7.93}, "its_peak": {"eV": 75, "Å²": 28.0}, "BEB_rate_coefficient_for_Maxwellian_electrons_m³_per_s": {"kT = 2 eV": 9.6e-16, "kT = 3 eV": 6.8e-15, "kT = 5 eV": 4e-14, "kT = 10 eV": 2e-13}, "agreement": "Its first level, at 8.41 eV, is within 1% of ωB97M-V's vertical ionisation energy. Its peak is 18% above that on Hartree–Fock's levels, and its rate at kT = 3 eV is 41% above theirs."}, "in_ωB97M-V": {"dipole_moment_D": 4.12, "mean_polarisability_Å³": 21.1}, "atoms_in_ωB97X-D3(BJ)_Å": "Ru 0.000 0.000 0.000; C 0.316 -1.848 1.228; C 1.552 -1.484 0.617; C 1.944 -0.203 1.140; C 0.942 0.227 2.045; C -0.081 -0.784 2.091; H -0.231 -2.776 1.064; H 2.119 -2.092 -0.087; H 2.850 0.342 0.880; H 0.942 1.160 2.607; H -0.978 -0.763 2.707; Si -1.587 -1.297 -1.167; H -2.284 -0.599 -2.285; H -0.965 -2.516 -1.767; H -2.664 -1.797 -0.259; C 0.584 0.532 -1.693; O 0.961 0.840 -2.731; C -1.317 1.325 0.014; O -2.132 2.131 0.048", "run_times": ["ωB97X-D3(BJ) relaxations of a neutral species, with its vibrations, and its single points in four functionals and with spin–orbit coupling, and its ions at that structure, its Hartree–Fock orbitals and its dipole in small fields, in PySCF (19 atoms): 1,254 s on 16 vCPUs (AMD EPYC).", "ωB97X-D3(BJ) single points of a neutral and its cation, with the neutral's Hartree–Fock orbitals and G0W0 levels, in PySCF (19 atoms): 372 s on 16 vCPUs (Intel Xeon)."]}